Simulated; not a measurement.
{"formula": "Ca", "space_group": "Fm-3m", "property": "the elastic constants, and the bulk, shear and Young's moduli", "method": {"name": "small strains, starting from the crystal as relaxed in OFR2", "program": "VASP 6.6.1", "run_in": "OFR2", "as_run": ["VASP strained the relaxed crystal, in OFR2."], "in_general": "The cell is strained slightly along each independent direction, its atoms are relaxed, and the elastic constants are read from the stresses, in the ground state's own method and magnetic order. The moduli are Hill's means for a dense polycrystal at 0 K. They say how a perfect crystal gives at first, and nothing of when it yields or breaks. Our DFT code, VASP or ABINIT gives the forces and stresses, and our own scripts fit the constants to them. Outside our DFT code they also relax the atoms, and they correct VASP's stress for its cutoff."}, "notes": ["VASP strained the relaxed crystal, in OFR2."], "caution": "Some of these results are doubtful; see the notes after them.", "values": {"bulk_modulus_in_GPa": 19, "shear_modulus_in_GPa": 10, "Young's_modulus_in_GPa": 25}, "structure": {"cell": {"a": 5.501}, "sites": [["Ca", "4a", 0, 0, 0]], "relaxed_in": "OFR2", "starting_structure": "a measured one from the Crystallography Open Database"}, "notes_on_the_results": {"notes": ["Elastic constants in GPa (atoms relaxed under strains of about 2%): C₁₁ = 24.4, C₁₂ = 16.5, C₄₄ = 17.5.", "A polycrystal, by Hill's mean: bulk modulus 19.1 GPa, shear modulus 9.7 GPa, Young's modulus 25.0 GPa, Poisson's ratio 0.28. The crystal is so anisotropic that the mean is only a rough guide, since Reuss's and Voigt's bounds put the shear modulus between 7.4 and 12.1 GPa."]}, "run_times": {"this_calculation": ["The learned potential PET-OMat, finite-difference Hessian to precondition DFT's relaxation, 2 runs (1 atom): 1 s each on 4 vCPUs (AMD EPYC).", "VASP, OFR2 relaxation in a fixed cell for the elastic constants, 2 runs (1 atom, 21×21×21 k-mesh, 1 step): 65 to 70 s each on 16 vCPUs (Intel Xeon).", "Together these used 36 vCPU-minutes."]}}